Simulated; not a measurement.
{"formula": "Tl3Fe2Cl8", "space_group": "P-1", "property": "magnetic ground state among collinear orders", "method": {"name": "r²SCAN+U+rVV10 (U = 2.5 eV on Fe)", "program": "dft", "known_error": "On oxides and halides with a U in our tests, it told rightly whether a magnet has a net moment or is an antiferromagnet in 158 of 184, missed measured ordered moments by 0.3 μB on average, and gave an order to 10 of 11 that really have none. Its competing phases and elements may have used any of our builds. Put on one zero, their energies agreed within 0.13 meV per atom in nine of ten, but about one magnetic run in fifty ended in another state."}, "notes": ["The moments are spins alone, and a site's is that within a sphere whose radius is about 0.4 of its atom's shortest bond.", "A label such as Cl4 counts that element's sites, in the structure's order.", "The values with spin–orbit coupling rest on a further run, with no atom moved and the spins started along c. All the others leave it out.", "With a U, an order of the d orbitals can distort a crystal far more than it really does."], "caution": "Some of these results are doubtful; see the notes after them.", "structure": {"cell": {"a": 6.977, "b": 6.993, "c": 9.577, "alpha": 111.15, "beta": 90.01, "gamma": 119.58}, "sites": [["Tl", "1a", 0, 0, 0], ["Tl", "2i", 0.2017, 0.4041, 0.606], ["Fe", "2i", 0.4065, 0.8117, 0.2159], ["Cl", "2i", 0.2165, 0.5254, 0.3038], ["Cl", "2i", 0.2202, 0.9993, 0.6922], ["Cl", "2i", 0.3112, 0.0905, 0.3082], ["Cl", "2i", 0.3194, 0.6381, 0.9591]], "relaxed_in": "r²SCAN+U+rVV10 (U = 2.5 eV on Fe)", "starting_structure": "a calculated one from the Alexandria database"}, "values": {"magnetic_order": "ferromagnetic", "kind_of_order_is_decided_in_this_method": false, "net_moment_μB_per_formula_unit": 9.0, "magnetisation_T": 0.28, "site_moments_μB": {"Fe": 3.71, "Cl4": 0.09, "Cl2": 0.09, "Cl3": 0.09, "Cl1": 0.09}, "spin_polarisation_at_fermi_level_percent": -100, "whole_band_gap_of_the_insulating_spin_eV": 4.56, "with_spin_orbit": {"sizes_of_spin_moments_μB": {"Fe": 3.71}, "net_spin_moment_μB_per_formula_unit": 9.0}, "without_it_on_the_same_k_points": {"sizes_of_spin_moments_μB": {"Fe": 3.71}, "net_spin_moment_μB_per_formula_unit": 9.0}, "list_of_orders": [{"order": "spins opposed in none of the Fe–Fe pairs at 4.95 Å, all at 5.50 Å, none at 5.51 Å and none at 5.55 Å", "energy_meV_per_magnetic_atom": 0.0}, {"order": "parallel spins", "energy_meV_per_magnetic_atom": 0}, {"order": "spins opposed in none of the Fe–Fe pairs at 4.95 Å, all at 5.50 Å, all at 5.51 Å and all at 5.55 Å", "energy_meV_per_magnetic_atom": 0.6}, {"order": "spins opposed in none of the Fe–Fe pairs at 4.95 Å, none at 5.50 Å, all at 5.51 Å and all at 5.55 Å", "energy_meV_per_magnetic_atom": 0.8}, {"order": "spins opposed in all of the Fe–Fe pairs at 4.95 Å, all at 5.50 Å, all at 5.51 Å and none at 5.55 Å", "energy_meV_per_magnetic_atom": 1.1}]}, "ground_state": {"method": "r²SCAN+U+rVV10", "program": "dft", "energy_above_hull_meV_per_atom": 58}, "notes_on_the_results": {"notes": ["By their coarse meshes of k-points, the list's energies can be several meV off.", "The polarisation is averaged over about 0.1 eV, and is negative since it favours the minority spin.", "The crystal's relaxation began in space group R-3m with 13 atoms in the primitive cell, and didn't keep that symmetry.", "The magnetic order is undecided, since the lowest states are too close to rank with confidence. One of them has opposed spins and no net moment, and the values are for another.", "This is the lowest state found from 17 collinear starts. The list's distances and energies, per Fe, are from rougher runs with fewer k-points, on the structure relaxed from parallel spins. With the full k-points, and relaxed only where that promised a gain, the best other state lies within 0.1 meV per Fe of it. The list leaves out further states, from +1.2 up.", "The electrons with a U may settle in several states, and this is the lowest that a search found in this cell. The orbitals with a U have less symmetry than the starting structure, and the atoms were free to follow. A run that starts from free atoms' orbitals, with high parallel spins, ends instead in another metallic state. That lies 30 meV per atom above the lowest state that a search of the orbitals finds, with both on a starting guess that a learned potential had relaxed and DFT hadn't.", "It is a half-metal, with its gap in the majority spin.", "The crystal comes out as a metal with its U, which suits insulators: a U favours moments, and an order of charges or orbitals that would open a gap can be missed."]}}